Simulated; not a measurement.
{"formula": "Y5Cu", "space_group": "C2/m", "property": "altermagnetism and spin splitting", "method": {"name": "r²SCAN", "program": "dft", "known_error": "Its classing of a given order agreed with a second analysis for all 137 antiferromagnets in our tests, so it is as sure as the calculated order and structure."}, "caution": "The crystal's structure or ground state is in some doubt; see the notes after the results.", "values": {"is_altermagnet": false, "largest_spin_moment_within_a_sphere_μB": 0.15}, "structure": {"cell": {"a": 12.274, "b": 3.611, "c": 8.582, "beta": 112.52}, "sites": [["Y", "2a", 0, 0, 0], ["Y", "4i", 0.3305, 0, 0.2087], ["Y", "4i", 0.3683, 0, 0.6307], ["Cu", "2c", 0, 0, 0.5]], "relaxed_in": "r²SCAN", "starting_structure": "a calculated one from the Alexandria database"}, "ground_state": {"method": "r²SCAN", "program": "dft", "energy_above_hull_meV_per_atom": 67, "magnetic_order": "antiferromagnetic"}, "notes_on_the_results": {"notes": ["In the calculated order, spins are opposed in all of the Y2–Y3 pairs at 3.42 Å and in all of the Y3–Y3 pairs at 3.43 Å. An element's sites are numbered as they come in the structure. The real crystal's pattern can be another.", "It isn't an altermagnet, since a translation takes one spin's atoms to the other's, which makes the two spins' bands the same at every k-point. None of the orders that were searched is one.", "The remaining notes are on the crystal's structure and ground state.", "DFT often gives a metal weak moments that the real one lacks, so this one's may not be real.", "In its magnetic order, a distortion shifts atoms by up to 0.03 Å, which is averaged out in the structure that is given."]}}